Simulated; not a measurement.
{"formula": "Y2Pd6B", "space_group": "Fm-3m", "property": "Bader charges", "method": {"name": "r²SCAN, with Bader's analysis of the density", "program": "our DFT code", "known_error": "In our tests on over 100 crystals, our DFT code's and VASP's mean charges of an element differed by 0.01 e in the median, and by about 0.3 e at most, in perchlorates, where our DFT code's match a calculation with all the electrons."}, "notes": ["A Bader charge is not an oxidation state: in a salt it's usually smaller, and in an alloy it also counts how the atoms share the space.", "Our own script averages the atoms' charges, and gives any maximum of the density on a bond between two like atoms of a non-metal or metalloid to those atoms.", "Electrons between the atoms, as in an electride, count as an atom's unless the density has a maximum there."], "structure": {"cell": {"a": 8.352}, "sites": [["Y", "8c", 0.25, 0.25, 0.25], ["Pd", "24e", 0.2561, 0, 0], ["B", "4a", 0, 0, 0]], "relaxed_in": "r²SCAN", "starting_structure": "a calculated one from the Open Quantum Materials Database"}, "values": {"mean_charges_e": {"Y": 1.8, "Pd": -0.62, "B": 0.14}, "mean_basin_volumes_Å3": {"Y": 13.6, "Pd": 18.6, "B": 6.8}}, "ground_state": {"method": "r²SCAN", "program": "our DFT code", "energy_above_hull_meV_per_atom": 5, "magnetic_order": "none"}, "notes_on_the_results": {"notes": ["The remaining notes are on the crystal's structure and ground state.", "The crystal lies 5 meV per atom above another structure of this formula, one from Alexandria in space group R-3m, which starts out like this one and relaxes to a lower minimum."]}, "run_times": {"this_property": ["Our DFT code, r²SCAN single point with Bader charges (9 atoms, 9×9×9 k-mesh): 17 s on 4 vCPUs (AMD EPYC)."]}}